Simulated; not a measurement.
{"formula": "ZrNiSn", "space_group": "F-43m", "property": "an insulator's quasiparticle gap, with spin–orbit coupling", "method": {"name": "G₀W₀ with spin–orbit coupling, starting from the crystal as relaxed in r²SCAN", "program": "dft", "run_in": "G₀W₀ with spin–orbit coupling", "as_run": ["G₀W₀ from r²SCAN, by the DFT code, on the structure that r²SCAN relaxed in the DFT code, with the screening's full dependence on frequency and without phonons. Each band edge is then moved as spin–orbit coupling moves it in r²SCAN."], "by_quantity": ["band gap, least direct gap: G₀W₀ from r²SCAN, plus r²SCAN's shift by spin–orbit coupling"], "in_general": "One step of many-body perturbation theory corrects the band edges, usually r²SCAN's. With elements beyond Ni, each then moves as spin–orbit coupling moves it in r²SCAN. Excitons and phonons are left out. On 23 heavy-atom crystals it missed measured gaps by 0.2 eV on average and 0.9 at worst, mostly too wide. Beyond those, CsF's was 0.8 too narrow. Those tests extrapolated the basis, where this calculation takes the DFT code's correction for it, and their errors needn't hold where compact d or f levels form a band edge. The DFT code calculates the quasiparticle levels, and r²SCAN's with and without the coupling. Our own scripts extrapolate the first in k-points, apply the DFT code's correction for the incomplete basis, interpolate them onto the crystal's denser bands, and add the coupling's effect.", "caveats": ["No parameter was fitted to measurement, but r²SCAN is G₀W₀'s usual start here because it came nearest to measured gaps in tests, which may have included this crystal."]}, "notes": ["G₀W₀ from r²SCAN, by the DFT code, on the structure that r²SCAN relaxed in the DFT code, with the screening's full dependence on frequency and without phonons. Each band edge is then moved as spin–orbit coupling moves it in r²SCAN."], "caution": "Some of these results are doubtful; see the notes after them.", "structure": {"cell": {"a": 6.114}, "sites": [["Zr", "4a", 0, 0, 0], ["Ni", "4c", 0.25, 0.25, 0.25], ["Sn", "4b", 0.5, 0.5, 0.5]], "relaxed_in": "r²SCAN", "starting_structure": "a calculated one from the Materials Project"}, "values": {"band_gap_by_G₀W₀_plus_r²SCAN's_shift_by_spin–orbit_coupling_in_eV": 0.71, "least_direct_gap_by_G₀W₀_plus_r²SCAN's_shift_by_spin–orbit_coupling_in_eV": 1.17, "excess_of_the_least_direct_gap_over_the_band_gap_by_G₀W₀_plus_r²SCAN's_shift_by_spin–orbit_coupling_in_eV": 0.46}, "notes_on_the_results": {"notes": ["Band gap in G₀W₀, with spin–orbit coupling: 0.71 eV, indirect, from Γ to X. The least direct gap is 1.17 eV, at X. Without the coupling the band gap is 0.72 eV. The steps and the error that follow are of that gap.", "In r²SCAN, G₀W₀'s two edge states lie 0.61 eV apart. The quasiparticles' weights Z are 0.76 at the top and 0.71 at the bottom.", "Convergence: 343 k-points, with the screening and the empty bands cut off at 100 eV, give an unconverged 1.09 eV between the final edge states. Extrapolating the mesh, from 128 and 343 points, changes that by +0.01 eV. The DFT code's own correction for the incomplete basis, taken from two further runs on that finer mesh, one without it and one with it and with the program's own choice of bands and screening cutoff, changes those states' separation by −0.38 eV. An edge lies between the mesh's points, where the correction is interpolated. The numerical error is about ±0.25 eV, mostly from the basis. That error's share from the basis isn't measured for this crystal, but is taken as 40% of the correction, and at least 0.25 eV.", "The compact d levels of Ni converge very slowly with the basis in GW, so where they form a band edge, the gap rests on the DFT code's correction for that basis, and may be off by a few tenths of an eV. If the gap lies between d levels of Ni, it is among the least sure in GW, and two starts can differ by over 0.5 eV."], "on_the_method": {"caveats": ["The compact d levels of Ni converge very slowly with the basis in GW, so where they form a band edge, the gap rests on the DFT code's correction for that basis, and may be off by a few tenths of an eV.", "An edge lies between the mesh's points, where the correction is interpolated. The numerical error is about ±0.25 eV, mostly from the basis. That error's share from the basis isn't measured for this crystal, but is taken as 40% of the correction, and at least 0.25 eV."], "uncertainty_of_the_calculation": {"band gap": "0.25 eV"}}}, "run_times": {"this_calculation": ["G₀W₀@r²SCAN quasiparticle energies with their ground state, 2 runs (3 atoms, 152 bands, 100 eV screening cutoff): 71 s (128 k-points) and 4.0 min (7×7×7 k-mesh) on 4 vCPUs (AMD EPYC).", "G₀W₀@r²SCAN quasiparticle energies without the basis correction, with their ground state (3 atoms, 7×7×7 k-mesh, 152 bands, 100 eV screening cutoff): 38 s on 4 vCPUs (Intel Xeon).", "G₀W₀@r²SCAN quasiparticle energies with the basis correction, with their ground state (3 atoms, 7×7×7 k-mesh, 111 bands, 100 eV screening cutoff): 39 s on 4 vCPUs (Intel Xeon).", "r²SCAN single point with band energies, 2 runs (3 atoms, 7×7×7 k-mesh): 3 s (bands at 2 k-points) and 4 s (bands at 25 k-points) on 4 vCPUs (AMD EPYC).", "r²SCAN+SOC single point with band energies (3 atoms, 7×7×7 k-mesh, with a search for the band edges over many further k-points): 37 s on 4 vCPUs (AMD EPYC).", "Together these used 29 vCPU-minutes."]}}